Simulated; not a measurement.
{"formula": "La2NiSn3", "space_group": "Cm", "property": "relaxed structure and formation energy", "method": {"name": "r²SCAN", "program": "dft", "known_error": "On alloys and other crystals with few anions or none in our tests, it missed measured formation enthalpies by 0.05 eV per atom and volumes by 1.5% on average. Its competing phases and elements may have used any of our builds. Put on one zero, their energies agreed within 0.13 meV per atom in nine of ten, but about one magnetic run in fifty ended in another state."}, "notes": ["A learned potential took the relaxation's first steps, and DFT finished it. No distortion of lower symmetry was looked for, except any that an order of spins or orbitals brings, so the crystal may be unstable against one.", "The values with spin–orbit coupling rest on a further run, with no atom moved. All the others leave it out.", "The hull is built from a list of measured and predicted phases of these elements, in the same method. Most of those were relaxed by a learned potential and then loosely by DFT, which in a few left the potential's cell as it was.", "In our tests the cohesive energies of 22 transition metals missed by 0.4 eV per atom on average, and a compound carries its elements' errors in proportion.", "The states at the Fermi level are averaged over about 0.1 eV.", "A label such as La1 counts that element's sites, in the structure's order.", "The formation energy is relative to double hcp La, ferromagnetic fcc Ni and grey Sn.", "Our list of phases has no other structure of this formula, so none was compared.", "r²SCAN puts grey tin, the reference for Sn, about 0.1 eV per atom too far below white tin, the metal (against the real difference in Mehl et al., arXiv:2010.07168). So a metal's formation energy can be about 0.1 eV too high for each Sn atom, as our fit to measured intermetallics also finds, with a wide scatter. That changes its energy above the hull only where elemental Sn is a competing phase."], "structure": {"cell": {"a": 11.589, "b": 4.604, "c": 7.624, "beta": 130.22}, "sites": [["La", "2a", 0, 0, 0], ["La", "2a", 0.1235, 0, 0.6627], ["Ni", "2a", 0.3823, 0, 0.2239], ["Sn", "2a", 0.3732, 0, 0.5572], ["Sn", "2a", 0.6596, 0, 0.4064], ["Sn", "2a", 0.7612, 0, 0.0997]], "relaxed_in": "r²SCAN", "before_relaxation": {"source": "a calculated one from the Alexandria database", "space_group": "Cm", "cell": {"a": 11.598, "b": 4.665, "c": 7.621, "beta": 130.69}, "sites": [["La", "2a", 0, 0, 0], ["La", "2a", 0.1247, 0, 0.6587], ["Ni", "2a", 0.3792, 0, 0.2144], ["Sn", "2a", 0.3809, 0, 0.5647], ["Sn", "2a", 0.6628, 0, 0.407], ["Sn", "2a", 0.7563, 0, 0.092]]}}, "values": {"formation_energy_eV_per_atom": -0.665, "energy_above_hull_meV_per_atom": 107, "cohesive_energy_eV_per_atom": 4.38, "band_gap_eV": 0.0, "states_at_fermi_level_per_eV_per_atom": 0.43, "unenhanced_sommerfeld_coefficient_mJ_per_K2_per_mol_of_atoms": 1.01, "density_g_per_cm3": 7.41, "volume_Å3_per_atom": 25.88, "magnetic_order": "none", "formation_energy_with_spin_orbit_eV_per_atom": -0.667, "band_gap_with_spin_orbit_eV": 0.0, "states_at_fermi_level_with_spin_orbit_per_eV_per_atom": 0.43, "dimensions_of_bonding": 3, "is_polar": true, "nearest_neighbours_Å": {"Ni–Sn": 2.54, "La–Sn": 3.22}, "neighbours": {"La1": "9 Sn at 3.30 to 3.61 Å, 3 Ni (1 at 3.57 and 2 at 3.62 Å) and 3 La (1 at 3.66 and 2 at 4.06 Å)", "La2": "8 Sn at 3.22 to 3.57 Å, 3 Ni (1 at 3.28 and 2 at 3.50 Å) and 3 La (1 at 3.66 and 2 at 4.06 Å)", "Ni": "4 Sn (2 at 2.54, 1 at 2.55 and 1 at 2.61 Å) and 6 La at 3.28 to 3.62 Å", "Sn1": "1 Ni at 2.61 Å, 2 Sn at 3.01 Å and 6 La at 3.37 to 3.61 Å", "Sn2": "1 Ni at 2.55 Å, 3 Sn (2 at 3.01 and 1 at 3.23 Å) and 5 La (2 at 3.22, 2 at 3.30 and 1 at 3.60 Å)", "Sn3": "2 Ni at 2.54 Å (130° apart), 1 Sn at 3.23 Å and 6 La at 3.31 to 3.57 Å"}, "lowest_mixture_of_other_formulas": [{"formula": "LaNiSn2", "space_group": "Cmcm", "share_of_atoms": 0.667, "formation_energy_eV_per_atom": -0.698, "structure_is_from": "the Materials Project"}, {"formula": "LaSn", "space_group": "Cmcm", "share_of_atoms": 0.333, "formation_energy_eV_per_atom": -0.919, "structure_is_from": "the Materials Project"}], "energy_above_that_mixture_meV_per_atom": 107}, "notes_on_the_results": {"notes": ["No lower state came from starting with parallel or opposed spins."]}, "run_times": {"relaxation_and_ground_state": ["The learned potential PET-OMat, first guess at the structure, which DFT may not use (6 atoms): 7 s on 4 vCPUs (AMD EPYC).", "r²SCAN single point, 8 runs (6 atoms): from 23 s (240 k-points, light settings) to 64 s (576 k-points) on 4 vCPUs (Intel Xeon), summing to 5.2 min.", "r²SCAN single point, 4 runs (12 atoms, 120 k-points, spin-polarised, light settings): 20 to 39 s each on 16 vCPUs (Intel Xeon), summing to 2.0 min.", "r²SCAN relaxation (6 atoms, 288 k-points, 6 steps): 34 s on 16 vCPUs (Intel Xeon).", "r²SCAN single point with band energies (6 atoms, 288 k-points, bands at 404 k-points): 20 s on 16 vCPUs (Intel Xeon).", "r²SCAN single point with density of states (6 atoms, 144 k-points, 1,152-point k-mesh for the density of states): 19 s on 16 vCPUs (Intel Xeon).", "r²SCAN+SOC single point with density of states (6 atoms, 144 k-points, 1,152-point k-mesh for the density of states): 70 s on 16 vCPUs (Intel Xeon).", "Together these used 91 vCPU-minutes."]}}